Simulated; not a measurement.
{"formula": "Cu6ZnGa2", "space_group": "C2/m", "property": "relaxed structure and formation energy", "method": {"name": "r²SCAN", "program": "dft", "known_error": "On alloys and other crystals with few anions or none in our tests, it missed measured formation enthalpies by 0.05 eV per atom and volumes by 1.5% on average. Its competing phases and elements may have used any of our builds. Put on one zero, their energies agreed within 0.13 meV per atom in nine of ten, but about one magnetic run in fifty ended in another state."}, "notes": ["The hull is built from a list of measured and predicted phases of these elements, in the same method. Most of those were relaxed by a learned potential and then loosely by DFT, which in a few left the potential's cell as it was.", "In our tests the cohesive energies of 22 transition metals missed by 0.4 eV per atom on average, and a compound carries its elements' errors in proportion.", "The states at the Fermi level are averaged over about 0.1 eV.", "A label such as Cu1 counts that element's sites, in the structure's order.", "The formation energy is relative to fcc Cu, hcp Zn and α-Ga."], "structure": {"cell": {"a": 11.228, "b": 3.539, "c": 5.901, "beta": 108.75}, "sites": [["Cu", "4i", 0.2213, 0, 0.3353], ["Cu", "4i", 0.335, 0, -0.0021], ["Cu", "4i", 0.4466, 0, 0.667], ["Zn", "2a", 0, 0, 0], ["Ga", "4i", 0.1199, 0, 0.6705]], "relaxed_in": "r²SCAN", "before_relaxation": {"source": "a calculated one from the Alexandria database", "space_group": "C2/m", "cell": {"a": 11.759, "b": 3.861, "c": 5.472, "beta": 110.47}, "sites": [["Cu", "4i", 0.2218, 0, 0.3276], ["Cu", "4i", 0.3411, 0, 0.0073], ["Cu", "4i", 0.4415, 0, 0.6586], ["Zn", "2a", 0, 0, 0], ["Ga", "4i", 0.1241, 0, 0.6709]]}}, "values": {"formation_energy_eV_per_atom": -0.089, "energy_above_hull_meV_per_atom": 24, "cohesive_energy_eV_per_atom": 3.48, "band_gap_eV": 0.0, "states_at_fermi_level_per_eV_per_atom": 0.25, "unenhanced_sommerfeld_coefficient_mJ_per_K2_per_mol_of_atoms": 0.58, "density_g_per_cm3": 8.77, "volume_Å3_per_atom": 12.34, "magnetic_order": "none", "dimensions_of_bonding": 3, "is_polar": false, "nearest_neighbours_Å": {"Cu–Ga": 2.52, "Cu–Zn": 2.56}, "neighbours": {"Cu1": "3 Ga (2 at 2.52 and 1 at 2.58 Å), 8 Cu at 2.55 to 2.69 Å and 1 Zn at 2.63 Å [cuboctahedron]", "Cu2": "2 Zn at 2.56 Å, 3 Ga at 2.56 Å and 7 Cu at 2.57 to 2.69 Å [cuboctahedron]", "Cu3": "2 Zn at 2.57 Å, 6 Cu at 2.58 to 2.65 Å and 4 Ga (2 at 2.59 and 2 at 2.63 Å) [cuboctahedron]", "Zn": "10 Cu (4 at 2.56, 4 at 2.57 and 2 at 2.63 Å) and 2 Ga at 2.70 Å [cuboctahedron]", "Ga": "10 Cu at 2.52 to 2.63 Å, 1 Zn at 2.70 Å and 1 Ga at 2.80 Å [cuboctahedron]"}, "shortest_distances_of_other_pairs_Å": {"Zn–Zn": 3.54}, "lowest_mixture_of_other_formulas": [{"formula": "Cu3Ga", "space_group": "P6_3/mmc", "share_of_atoms": 0.518, "formation_energy_eV_per_atom": -0.105, "structure_is_from": "the Materials Project"}, {"formula": "Cu9Ga4", "space_group": "P-43m", "share_of_atoms": 0.301, "formation_energy_eV_per_atom": -0.118, "structure_is_from": "the Materials Project"}, {"formula": "Cu5Zn8", "space_group": "I-43m", "share_of_atoms": 0.181, "formation_energy_eV_per_atom": -0.126, "structure_is_from": "the Materials Project"}], "energy_above_that_mixture_meV_per_atom": 24}, "notes_on_the_results": {"notes": ["DFT reaches this structure both by itself and after a learned potential has taken the relaxation's first steps. No distortion of lower symmetry was looked for, except any that an order of spins or orbitals brings, so the crystal may be unstable against one.", "Another structure of this formula, one from Alexandria in space group C2/m too but with its atoms arranged differently, lies 6 meV per atom above the crystal.", "No lower state came from starting with parallel spins."]}, "run_times": {"relaxation_and_ground_state": ["The learned potential PET-MAD, first guess at the structure, which DFT may not use (9 atoms): 13 s on 4 vCPUs (AMD EPYC).", "r²SCAN single point, 5 runs (9 atoms): from 8 s (80 k-points, spin-polarised) to 40 s (288 k-points, spin-polarised, light settings) on 4 vCPUs, summing to 95 s.", "r²SCAN single point (9 atoms, 784 k-points): 8 s on 16 vCPUs (AMD EPYC).", "r²SCAN relaxation, 4 runs (9 atoms): from 11 s (360 k-points, 5 steps) to 24 s (784 k-points, 7 steps) on 16 vCPUs (AMD EPYC), summing to 67 s.", "r²SCAN relaxation (9 atoms, 135 k-points, 5 steps): 10 s on 4 vCPUs (AMD EPYC).", "r²SCAN single point with band energies (9 atoms, 432 k-points, bands at 540 k-points): 23 s on 16 vCPUs (Intel Xeon).", "Together these used 34 vCPU-minutes."]}}